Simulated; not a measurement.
{"formula": "Ca3Mg4Au4", "space_group": "Immm", "property": "Bader charges", "method": {"name": "r²SCAN, with Bader's analysis of the density", "program": "our DFT code", "known_error": "In our tests on over 100 crystals, our DFT code's and VASP's mean charges of an element differed by 0.01 e in the median, and by about 0.3 e at most, in perchlorates, where our DFT code's match a calculation with all the electrons."}, "notes": ["Sites are numbered by element in the order of the structure's list, and are given only where an element's atoms differ by 0.05 e or more.", "A Bader charge is not an oxidation state: in a salt it's usually smaller, and in an alloy it also counts how the atoms share the space.", "Our own script averages the atoms' charges, and gives any maximum of the density on a bond between two like atoms of a non-metal or metalloid to those atoms.", "Electrons between the atoms, as in an electride, count as an atom's unless the density has a maximum there.", "The values leave out spin–orbit coupling."], "values": {"mean_charges_e": {"Ca": 1.4, "Mg": 1.43, "Au": -2.48}, "charges_of_unlike_sites_e": {"Ca1": 1.45, "Ca2": 1.38, "Au1": -1.94, "Au2": -3.01}, "mean_basin_volumes_Å3": {"Ca": 14.9, "Mg": 8.0, "Au": 43.9}}, "structure": {"cell": {"a": 4.255, "b": 7.99, "c": 14.854}, "sites": [["Ca", "2a", 0, 0, 0], ["Ca", "4j", 0.5, 0, 0.3823], ["Mg", "8l", 0, 0.3056, 0.3255], ["Au", "4h", 0, 0.1883, 0.5], ["Au", "4i", 0, 0, 0.2261]], "relaxed_in": "r²SCAN", "starting_structure": "a calculated one from the Alexandria database"}, "ground_state": {"method": "r²SCAN", "program": "our DFT code", "energy_above_hull_meV_per_atom": 13, "magnetic_order": "none"}, "run_times": {"this_property": ["Our DFT code, r²SCAN single point with Bader charges (11 atoms, 384 k-points): 13 s on 16 vCPUs (AMD EPYC)."]}}